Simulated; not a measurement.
{"formula": "SrPdCuZn", "space_group": "R3m", "property": "orbital make-up of the electronic states", "method": {"name": "r²SCAN, with Löwdin's projections of the states", "program": "our DFT code", "known_error": "In our tests on 61 crystals, our DFT code and VASP agreed within 0.05 eV on a centre and 1 point on a share nine times in ten, but another choice of orbitals often changes a share by 10 to 60% of itself, and typically moves a centre by 0.1 eV, or by 0.3 for an early metal's d and 0.7 for a metal's p."}, "notes": ["Our DFT code projects the states on free atoms' orbitals, made orthogonal by Löwdin's method, and our own script averages over energy, so counts and shares are approximate.", "A shell's centre is the mean energy of the middle 80% of its filled states, over all its element's atoms, and its marks are the means around their 10% and 90% points. Its count includes its share of the bonds, so a formally empty shell has one too.", "In our tests against measurement (in arXiv:1505.05245 and arXiv:2007.11150), r²SCAN put the d states of Zn and Cd 1.6 to 3.2 eV too high.", "Energies are from the Fermi level, and states are counted down to −12 eV, or −17 for Zn 3d. A shell may have gaps between its marks, so its centre is a mean and needn't be a level. Weight in a distant band can pull a mark far out, and the centre too.", "Densities of states are of both spins, and are converged to about 5%, except beside narrow peaks and in dips. Those at the Fermi level are averaged over about 0.1 eV, so beside a steep edge they take in its tail.", "The empty d shell of Sr is projected on for the shares, and not for the counts.", "The d shell of Sr is wide enough to take in part of the neighbours' states, so its weight at the Fermi level can be too high."], "caution": "Some of these results are doubtful; see the notes after them.", "structure": {"cell": {"a": 4.334, "c": 15.805}, "sites": [["Sr", "3a", 0, 0, 0], ["Pd", "3a", 0, 0, 0.1936], ["Cu", "3a", 0, 0, 0.8099], ["Zn", "3a", 0, 0, 0.5016]], "relaxed_in": "r²SCAN", "starting_structure": "a calculated one from the Alexandria database"}, "values": {"filled_shells": {"Pd 4d": {"electrons_per_atom": 9.6, "centre_eV": -3.1, "lower_mark_eV": -4.5, "upper_mark_eV": -1.9}, "Cu 3d": {"electrons_per_atom": 9.8, "centre_eV": -2.92, "lower_mark_eV": -3.8, "upper_mark_eV": -2.1}, "Zn 3d": {"electrons_per_atom": 10.0, "centre_eV": -7.33, "lower_mark_eV": -7.5, "upper_mark_eV": -7.0}}, "states_at_the_fermi_level_per_eV_per_atom": 0.39, "mean_states_per_eV_per_atom_in_ranges_from_the_fermi_level": {"−1.5 to 0 eV": 0.37, "−0.3 to 0 eV": 0.42, "0 to 0.3 eV": 0.35, "0 to 1.5 eV": 0.47}, "shares_at_the_fermi_level_percent": {"Sr 4d": 31, "Pd 4d": 10, "Cu 3d": 5, "Zn 3d": 1, "the rest": 53}, "states_at_the_fermi_level_per_eV_per_atom_of_its_element": {"Sr 4d": 0.5, "Pd 4d": 0.16, "Cu 3d": 0.078, "Zn 3d": 0.011}}, "ground_state": {"method": "r²SCAN", "program": "our DFT code", "energy_above_hull_meV_per_atom": 23, "magnetic_order": "none"}, "notes_on_the_results": {"notes": ["Within 1.5 eV of the Fermi level the density of states, per eV and atom and averaged over about 0.1 eV, is highest (0.66) at the upper end of that range. Within 1.5 eV of the Fermi level it is lowest (0.30) at −0.70 eV.", "The rest of the states lies in shells that aren't named, such as most elements' outer s, or in no orbital, as between the atoms. At the Fermi level it is so large that the named shells are a poor description. Most metals' empty p shells aren't projected on, so their neighbours' counts and shares take in part of that weight."]}, "run_times": {"this_property": ["Our DFT code, r²SCAN single point with density of states, 2 runs (4 atoms, 10×10×10 k-mesh, 18×18×18 k-mesh for the density of states): 16 to 18 s each on 16 vCPUs (AMD EPYC).", "Of these, the runs added for the analysis of the shells (methods run: r²SCAN) used 4.3 vCPU-minutes.", "Of these, the runs added for the analysis of the Fermi level (methods run: r²SCAN) used 4.8 vCPU-minutes.", "A calculation may also rest on runs that weren't added for it."]}}